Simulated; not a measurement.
{"formula": "TiCu5Zn6", "space_group": "Immm", "property": "magnetic ground state among collinear orders", "method": {"name": "r²SCAN", "program": "dft", "known_error": "On metals with no moment on V to Ni or in an f shell in our tests, it told rightly whether a magnet has a net moment or is an antiferromagnet in 4 of 7, gave moments to 7 of 18 that have no magnetic order, and made weak magnets' moments several times too large. Its competing phases and elements may have used any of our builds. Put on one zero, their energies agreed within 0.13 meV per atom in nine of ten, but about one magnetic run in fifty ended in another state."}, "notes": ["The moments are spins alone, and a site's is that within a sphere whose radius is about 0.4 of its atom's shortest bond."], "caution": "Some of these results are doubtful; see the notes after them.", "structure": {"cell": {"a": 3.953, "b": 7.047, "c": 11.195}, "sites": [["Ti", "2a", 0, 0, 0], ["Cu", "2d", 0.5, 0, 0.5], ["Cu", "4i", 0, 0, 0.3125], ["Cu", "4j", 0.5, 0, 0.158], ["Zn", "4h", 0, 0.2238, 0.5], ["Zn", "8l", 0, 0.271, 0.1679]], "relaxed_in": "r²SCAN", "starting_structure": "a calculated one from the Alexandria database"}, "values": {"magnetic_order": "antiferromagnetic", "kind_of_order_is_decided_in_this_method": true, "net_moment_μB_per_formula_unit": 0.0, "site_moments_μB": {"Ti": [0.55, -0.55]}, "list_of_orders": [{"order": "the ground state's order (spins opposed in none of the Ti–Ti pairs at 3.95 Å and all at 6.88 Å)", "energy_meV_per_magnetic_atom": -12.9}, {"order": "no moments", "energy_meV_per_magnetic_atom": 0}]}, "ground_state": {"method": "r²SCAN", "program": "dft", "energy_above_hull_meV_per_atom": 54}, "notes_on_the_results": {"notes": ["By their coarse meshes of k-points, the list's energies can be several meV off.", "Spins are parallel out to 3.95 Å, and opposed in all of the Ti–Ti pairs at 6.90 Å and in none at 7.05 Å. The spins form alternating (001) layers, 5.6 Å apart. Only some starts reach its moments, and DFT often gives such a metal moments that the real one lacks, so this one's may not be real.", "This is the lowest state found from eight collinear starts. The list's distances and energies, per Ti, are from rougher runs with fewer k-points, on the structure relaxed from parallel spins. With the two compared states relaxed and with the full k-points, this state lies 12.0 meV per Ti below the state without moments."]}}